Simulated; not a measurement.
{"formula": "LuBi2O4Cl", "space_group": "P4/mmm", "property": "Seebeck coefficient against doping and temperature", "of": {"carriers": "electrons"}, "method": {"name": "Boltzmann equation at a constant relaxation time, on r²SCAN's bands with spin–orbit coupling", "program": "The DFT code and BoltzTraP2 26.3.1", "known_error": "In our only tests with gaps over 1 eV in r²SCAN, on three oxides and TiCoSb, whose gaps reach 2.2 eV, it fell short of all 14 measured coefficients, typically by a third. Our checks add no k-points between the lines that a note describes, so a value can occasionally be off by several times what they show, above all where many bands cross near an edge, as in a supercell."}, "notes": ["Each mass is that of one parabolic band with as many electrons and the same conductivity or Seebeck coefficient.", "The values without an axis are for grains of all orientations side by side.", "While one sign of carrier conducts, the coefficient depends on how the relaxation time changes with energy, and not on its length. The second set of values has scattering in proportion to the density of states, which in doped crystals missed measurements by more, nearly always falling short, and sometimes had the wrong sign.", "The highest power factor is sought among the dopings of 10¹⁷ to 10²¹ per cm³ that give the coefficient the carriers' own sign, and leave the Fermi level within 0.5 eV of the gap.", "Doping only moves the Fermi level in the static crystal's bands, which is crude at 10²¹ per cm³. Phonon drag and polarons are left out, and whether the crystal can be so doped or so heated isn't calculated.", "The remaining notes are on the crystal's structure and ground state.", "The gap in r²SCAN is typically 20 to 30% too narrow, by our tests.", "With spin–orbit coupling a gap in r²SCAN is usually too narrow, so it needn't be nearer the real one than the gap without."], "caution": "Some of these results are doubtful; see the notes after them.", "structure": {"cell": {"a": 3.83, "c": 8.951}, "sites": [["Lu", "1a", 0, 0, 0], ["Bi", "2h", 0.5, 0.5, 0.2757], ["O", "4i", 0, 0.5, 0.1503], ["Cl", "1b", 0, 0, 0.5]], "relaxed_in": "r²SCAN", "starting_structure": "a measured one from the Crystallography Open Database"}, "values": {"net_doping_per_cm3": [1e+18, 1e+19, 1e+20, 1e+21], "seebeck_coefficient_microvolt_per_K": {"300 K": [-347, -163, -47, null], "600 K": [-438, -245, -90, null], "900 K": [-493, -298, -126, null]}, "seebeck_coefficient_with_scattering_by_density_of_states_microvolt_per_K": {"300 K": [-300, -123, -24, null], "600 K": [-387, -196, -50, null], "900 K": [-438, -243, -77, null]}, "seebeck_coefficient_by_axis_microvolt_per_K": {"a": {"300 K": [-347, -164, -47, null], "600 K": [-439, -247, -92, null], "900 K": [-496, -301, -130, null]}, "c": {"300 K": [-345, -162, -43, null], "600 K": [-434, -241, -82, null], "900 K": [-484, -288, -112, null]}}, "conductivity_over_relaxation_time_1e18_per_ohm_m_s": {"300 K": [0.088, 0.86, 7.7, null], "600 K": [0.083, 0.82, 7.5, null], "900 K": [0.079, 0.78, 7.2, null]}, "conductivity_over_relaxation_time_by_axis_1e18_per_ohm_m_s": {"a": {"300 K": [0.1, 0.99, 9.0, null], "600 K": [0.096, 0.95, 8.8, null], "900 K": [0.092, 0.91, 8.5, null]}, "c": {"300 K": [0.062, 0.6, 5.1, null], "600 K": [0.057, 0.56, 4.9, null], "900 K": [0.053, 0.52, 4.5, null]}}, "undoped_seebeck_coefficient_microvolt_per_K": {"900 K": -564}, "undoped_seebeck_coefficient_with_scattering_by_density_of_states_microvolt_per_K": {"900 K": -908}, "undoped_seebeck_coefficient_by_axis_microvolt_per_K": {"a": {"900 K": -516}, "c": {"900 K": -760}}, "undoped_conductivity_over_relaxation_time_1e18_per_ohm_m_s": {"900 K": 0.00028}, "undoped_conductivity_over_relaxation_time_by_axis_1e18_per_ohm_m_s": {"a": {"900 K": 0.00033}, "c": {"900 K": 0.00017}}, "undoped_carriers_of_each_sign_per_cm3": {"900 K": 2800000000000000.0}, "fermi_level_above_the_conduction_band_bottom_eV": {"300 K": [-0.04, 0.04, 0.23, null], "600 K": [-0.13, 0.0, 0.21, null], "900 K": [-0.25, -0.06, 0.19, null]}, "conductivity_mass_in_electron_masses": {"300 K": [0.32, 0.33, 0.37, null], "600 K": [0.34, 0.34, 0.38, null], "900 K": [0.36, 0.36, 0.39, null]}, "seebeck_mass_in_electron_masses": {"300 K": [0.32, 0.32, 0.34, null], "600 K": [0.33, 0.33, 0.34, null], "900 K": [0.33, 0.33, 0.35, null]}, "highest_power_factor_over_relaxation_time_1e10_W_per_m_K2_s": {"300 K": 2.4, "600 K": 6.5, "900 K": 12}, "doping_at_that_power_factor_per_cm3": {"300 K": 2e+19, "600 K": 4e+19, "900 K": 8e+19}, "seebeck_coefficient_at_that_power_factor_microvolt_per_K": {"300 K": -130, "600 K": -135, "900 K": -138}, "gap_of_these_bands_eV": 1.64}, "ground_state": {"method": "r²SCAN", "program": "dft", "energy_above_hull_meV_per_atom": 0, "magnetic_order": "none"}, "notes_on_the_results": {"notes": ["The bands have a gap of 1.64 eV, against a gap of 1.83 eV without spin–orbit coupling.", "Within 0.3 eV of their bottom, the conduction bands have minima at Γ (one valley).", "The sums count the calculated bands' states within 1.2 eV of the band edges, with BoltzTraP2's limit on the Fermi function's argument (fd._FD_XMAX) set to 60. For the second set, our script finds the mean squared velocity at each energy in bins of 0.005 meV, on up to eight randomly shifted k-meshes.", "BoltzTraP2 interpolated the bands from 366 k-points that symmetry leaves distinct, and misses further points near the edges by about 1 meV. The crystal's lattice planes lie up to 9.0 Å apart, so each k-point near a band edge was put on a line of 12 across the zone, at right angles to those planes. As a check, the sums were repeated with lines of half as many, and with a Fourier series that is smoother from one line to the next, each time with other random shifts. That changes the given tables of Seebeck coefficients and conductivities by 1% or less, with a coefficient's size taken as at least 86 μV/K and at most 500.", "The undoped values hang on the gap, and the coefficient above all on the assumption that electrons and holes have the same relaxation time. At 900 K they hold only for a perfect crystal, since a real one's defects can outnumber so few carriers. At 300 and 600 K so few carriers cross the gap that they aren't given.", "A null Seebeck coefficient at one doping is where the Fermi level would lie over 0.5 eV beyond the gap, which wasn't calculated."]}, "run_times": {"this_property": ["r²SCAN+SOC single point with band energies, 3 runs (8 atoms, 72 k-points): from 8 s (bands at 40 k-points) to 14 s (bands at 99 k-points) on 16 vCPUs (AMD EPYC), summing to 32 s.", "r²SCAN+SOC single point with band energies (8 atoms, 72 k-points, bands at 241 k-points): 87 s on 4 vCPUs (Intel Xeon).", "BoltzTraP2, band interpolation and Boltzmann transport, 3 runs (8 atoms, 5 bands): from 9 s (366 irreducible k-points) to 11 s (228 irreducible k-points) on 4 vCPUs (AMD EPYC), summing to 30 s.", "BoltzTraP2, band interpolation and search for valleys (8 atoms, 5 bands, 131 irreducible k-points): 2 s on 4 vCPUs (Intel Xeon).", "Together these used 16 vCPU-minutes."]}}